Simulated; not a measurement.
{"step": "CH3CH2I* → C2H5* + I*", "covered_by": "Cl*, 10 in the cell, or 8.9 a nm²", "face": "Mo(110)", "about": "Part of a network of reactions for the thermal atomic layer deposition of Mo on itself. The slab was cut from the crystal at rev-vdW-DF2's lattice (a = 3.149 Å), and is 6.7 Å thick, with its lowest 50% of atoms held. In rev-vdW-DF2's tests of this slab with Cl, CO and an adatom, a finer k-mesh than the energies' moved an energy of adsorption by up to 0.03 eV (1.5%), a wider cell (where the site was the same) by 0.02 eV (0.8%), and more held layers by 0.02 eV (0.9%), where the percentages are of those energies' mean size. ", "method": "Plane-wave PAW DFT in our DFT code. rev-vdW-DF2 made the structures and vibrations, from starts that learned potentials proposed, and r²SCAN+rVV10, optB88-vdW and RPBE are single points on those structures. optB88-vdW is close kin to rev-vdW-DF2, so their agreement shows little. RPBE has no dispersion, so it binds large fragments too weakly, to the slab and to each other. A star marks what is adsorbed. Energies are electronic, with no zero-point energy unless they say so. PET-MAD ran with D3 dispersion. The slab is Mo64, with its lowest 32 atoms held, in a cell of 1.12 nm² by 25 Å, with a dipole correction. Its k-mesh is 2×2 shifted for structures and 3×3 for energies, which are extrapolated from a Gaussian smearing of 0.2 eV. Each energy had a search for lower electronic states. rev-vdW-DF2's also tested for a magnet, and the other methods have spin only where it found one. In a bond or a structure the slab's atoms are marked (s) and the layer's (l), and z is from the slab's highest atom under the layer alone. Atoms count as bonded within 1.22 times the sum of their covalent radii plus 0.1 Å, and hollows of different stacking aren't told apart. Wavenumbers are with the slab held still, so by the reduced mass the stretch of a bond to one of its atoms is too low, by up to about half where that atom is much the lighter. The layer is held still too, so the stretch of a heavy atom's bond to one of its light atoms can be several times too low. The layer's copies are spectators, and whatever the equation names is added to them. Every structure has that same count, which stay whole on the slab but are arranged anew, and its energy is taken against the layer alone, as its own search arranged it, which needn't be the lowest way. What is added can squeeze the spectators into the rest of a small cell, which can cost more than on a wide face at this coverage. Only a metal atom that is added, bare or in a complex, may bond to spectators, and not if one of its ligands is their like. Any other bond to one counts as another species, and so as another step. Whether such a layer would form, or last at a process's temperature, isn't tested here. Each reactant and product is at its lowest found, in a cell of its own with the whole layer.", "the_layer_alone_in_rev-vdW-DF2": {"copies_by_their_bonds": {"Cl to 3 Mo": 10}}, "search": "The learned potential PET-MAD began 18 scans and 40 guesses with the bonds half made, tried tops in 64 further arrangements of the spectators, and refined the lowest. DFT tried 2 of its lowest paths, and a lower one may exist. Moves between sites, of the spectators too, are taken to be faster than the step.", "known_errors": ["Against 15 barriers of small molecules on Ru, Rh, Ir and NiAl, derived from measurements (three are those of functionals that match molecular beams, one of them RPBE), the mean absolute error was 0.41 eV (46% of the mean size) in rev-vdW-DF2, 0.50 (55%) in r²SCAN+rVV10, 0.35 (39%) in optB88-vdW and 0.16 (18%) in RPBE. On average rev-vdW-DF2 put the 7 from the gas 0.56 eV (77%) too low, the 5 splittings on the surface 0.29 eV (31%) too low and the 3 recombinations 0.28 eV (22%) too high. In rev-vdW-DF2, 29 differences between them of over 0.2 eV (0.87 on average) were 58% off, and 86% had the right sign. So rev-vdW-DF2 missed our pass mark (0.2 eV and 25%, with differences under 50% off and 85% right in sign). RPBE met it. Trends between faces are barely tested. No measured case had a halogen, a precursor or a large ligand, or was on Mo or a silicide.", "That check is of clean faces. Among spectators only two values were checked, water's binding among O on Ru and CO's barrier to burning among O on Rh (with 0.44 of a layer, against the measured 0.5), and the mean absolute error was 0.18 eV (20% of the mean size) in rev-vdW-DF2, 0.33 (37%) in r²SCAN+rVV10, 0.18 (21%) in optB88-vdW and 0.27 (30%) in RPBE. These are too few for a pass.", "A lower arrangement may exist. A fragment that is no step's reactant has seldom had such a start.", "Of 161 random states and tops on covered faces, a search twice as long from another seed found one lower by over 0.1 eV for 29 (18%), by 1.12 eV at most, and only a higher one for 25. It found one for 1 of the 2 that had none.", "In 14 random cases with no spin in the narrower cells, VASP's r²SCAN+rVV10 gave the saddles' heights over their two ends within 0.008 eV of this program's on average (1.0% of their mean size), and 0.04 eV at worst."], "outcome": "The top is a saddle that was converged on DFT's forces, with a negative curvature along its mode. DFT relaxations from its two sides gave the structures before and after it. Those could stop at 0.05 eV/Å, so either may be a shelf and no true minimum. The saddle's mode hardly changes the reacting C–I distance, so it's mainly another motion, such as a turn, a slide or an approach to the slab.", "top_above_the_reactants_eV": {"covered": {"rev-vdW-DF2": 1.46, "r²SCAN+rVV10": 1.27, "optB88-vdW": 1.63, "RPBE": 2.66, "range": "1.39 eV, 79% of their mean size (0.36 eV without RPBE)"}, "clean": {"rev-vdW-DF2": 0.25, "r²SCAN+rVV10": 0.24, "optB88-vdW": 0.26, "RPBE": 0.31}}, "top_above_the_free_molecule_eV": {"covered": {"rev-vdW-DF2": 1.14, "r²SCAN+rVV10": 0.9, "optB88-vdW": 1.2, "RPBE": 2.88, "range": "1.98 eV, 129% of their mean size (0.30 eV without RPBE)", "signs": "agree"}, "clean": {"rev-vdW-DF2": -1.16, "r²SCAN+rVV10": -1.31, "optB88-vdW": -1.15, "RPBE": -0.24}}, "top_above_the_products_eV": {"covered": {"rev-vdW-DF2": 1.02, "r²SCAN+rVV10": 1.1, "optB88-vdW": 0.93, "RPBE": 0.62, "range": "0.48 eV, 52% of their mean size (0.17 eV without RPBE)"}, "clean": {"rev-vdW-DF2": 2.32, "r²SCAN+rVV10": 2.55, "optB88-vdW": 2.22, "RPBE": 2.0}}, "reaction_energy_eV": {"covered": {"rev-vdW-DF2": 0.44, "r²SCAN+rVV10": 0.17, "optB88-vdW": 0.7, "RPBE": 2.03, "range": "1.86 eV, 223% of their mean size (0.53 eV without RPBE)", "signs": "agree"}, "clean": {"rev-vdW-DF2": -2.07, "r²SCAN+rVV10": -2.31, "optB88-vdW": -1.96, "RPBE": -1.69}}, "rise_of_the_top_from_the_clean_face_eV": {"rev-vdW-DF2": 2.3, "r²SCAN+rVV10": 2.21, "optB88-vdW": 2.34, "RPBE": 3.12, "range": "0.91 eV, 37% of their mean size (0.13 eV without RPBE)", "signs": "agree"}, "rates": {"about": "By transition-state theory, at kT/h over the highest in free energy of the top and the two sides, with no tunnelling, diffusion or count of equivalent paths. Where two fragments meet, a constant is per site, and is to be multiplied by both coverages. The adsorbate's atoms vibrate harmonically on a rigid slab, with imaginary modes and those under 50 cm⁻¹ raised to that, which understates the entropy of what is loosely bound. They leave out the layer's own vibrations and the entropy of its arrangements.", "°C": [200, 300, 400], "forward": {"rev-vdW-DF2_zero_point_change_to_the_top_eV": -0.08, "rev-vdW-DF2_prefactor_over_the_top_at_300_°C_per_s": "5.3e+11", "log10_rate_constant_per_s": {"rev-vdW-DF2": [-3.1, -0.4, 1.4], "r²SCAN+rVV10": [-1.1, 1.2, 2.8], "optB88-vdW": [-4.9, -1.9, 0.2], "RPBE": [-15.8, -10.9, -7.5], "range": [14.7, 12.1, 10.3], "range_without_RPBE": [3.8, 3.1, 2.6]}}, "backward": {"rev-vdW-DF2_zero_point_change_to_the_top_eV": -0.05, "rev-vdW-DF2_prefactor_over_the_top_at_300_°C_per_s": "1.6e+13", "log10_rate_constant_per_s": {"rev-vdW-DF2": [2.8, 4.6, 6.0], "r²SCAN+rVV10": [1.9, 3.9, 5.4], "optB88-vdW": [3.7, 5.4, 6.6], "RPBE": [7.0, 8.1, 8.9], "range": [5.1, 4.2, 3.5], "range_without_RPBE": [1.8, 1.5, 1.2]}}, "from_the_gas": {"about": "Of an ideal gas that is trapped at every collision, and then either leaves or takes this step, on 15 sites a nm². It assumes a free way to where the path begins, which may be a ready hole in the layer, so the real chance may be orders of magnitude lower.", "collisions_per_site_and_s_at_10_Pa": [6500.0, 5900.0, 5400.0], "log10_chance_per_collision_if_the_way_in_is_free": {"rev-vdW-DF2": [-16.5, -14.2, -12.6], "r²SCAN+rVV10": [-13.9, -12.1, -10.8], "optB88-vdW": [-17.1, -14.7, -13.1], "RPBE": [-35.0, -29.5, -25.6], "range": [21.1, 17.4, 14.8], "range_without_RPBE": [3.2, 2.6, 2.3]}}}, "in_rev-vdW-DF2": {"apart": {"CH3CH2I*": "it lies clear of the slab", "C2H5*": "C to 2 Mo; H to 1 Mo", "I*": "I to 3 Mo"}, "along_the_path": {"before": {"eV_against_the_top_on_the_structures_mesh": -1.09, "parting_C5–I8_Å": 2.18, "bonded": "it lies clear of the slab"}, "top": {"eV_against_the_top_on_the_structures_mesh": 0.0, "parting_C5–I8_Å": 3.49, "bonded": "I to 3 Mo"}, "after": {"eV_against_the_top_on_the_structures_mesh": -0.68, "parting_C5–I8_Å": 3.26, "bonded": "C to 3 Mo; H to 1 Mo (×2); I to 3 Mo"}}, "at_the_top": {"bonds_to_the_slab_Å": {"I8–Mo(s)": [2.86, 2.89, 2.9]}, "own_bonds_Å": {"C1–H2": 1.11, "C1–H3": 1.1, "C1–H4": 1.1, "C1–C5": 1.48, "C5–H6": 1.09, "C5–H7": 1.09}, "bader_charge_e": -0.28, "bader_charges_e": {"C1": 0.02, "H2": 0.02, "H3": 0.0, "H4": 0.02, "C5": -0.13, "H6": 0.03, "H7": 0.04, "I8": -0.28}, "work_function_eV": {"the_layer_alone": 4.63, "with_it": 4.25}, "moment_of_the_cell_μB": 0.38, "wavenumbers_cm-1": "124i 91 99 108 115 147 169 205 214 386 691 794 929 1052 1172 1333 1406 1409 1425 2853 2962 3012 3093 3192", "to_the_nearest_spectators_Å": ["H7–Cl(l) 2.36", "H7–Cl(l) 2.96", "C5–Cl(l) 3.12"], "structure_Å": "C1 0.00 0.00 3.91; H2 0.50 -0.09 4.90; H3 -0.62 0.91 3.96; H4 -0.66 -0.88 3.82; C5 1.05 0.06 2.86; H6 1.57 1.00 2.71; H7 1.65 -0.83 2.72; I8 -0.28 3.21 2.16; Mo(s) -0.66 1.59 -0.16; Mo(s) -1.63 4.16 -0.22; Mo(s) 1.04 4.17 -0.24; Cl(l) 2.66 -2.76 1.78; Cl(l) 4.36 -0.18 1.73; Cl(l) -0.50 -2.36 1.64"}}, "notes": ["CH3CH2I* is bound differently on the clean face (I to 2 Mo), so the two faces' values are of unlike states.", "In RPBE the reactant lies above the free molecule at this structure, so barriers and rates from that state mean little there."], "run_times": ["a search for a fragment's layers with the learned potential PET-MAD (80 atoms): 1,005 s on 16 vCPUs (AMD EPYC).", "anneals by molecular dynamics, and relaxations with a learned potential, and not DFT (74 atoms): 76 s on one shared H100.", "relaxations with a learned potential, and not DFT (74 atoms): 2 s on one shared H100.", "rev-vdW-DF2 relaxation of a slab in our DFT code, 5 runs (74 atoms): 46 to 107 s each on 16 vCPUs (AMD EPYC).", "rev-vdW-DF2 single point on a slab in our DFT code, with a search for lower electronic states, 5 runs (74 to 82 atoms): 24 to 935 s each on 16 vCPUs (AMD EPYC, Intel Xeon).", "a search for a fragment's poses with the learned potential PET-MAD (72 atoms): 280 s on 16 vCPUs (AMD EPYC).", "a search for a step's saddles with the learned potential PET-MAD, 2 runs (72 to 82 atoms): 686 to 1,317 s each on 16 vCPUs (AMD EPYC).", "a search for a fragment's poses among spectators with the learned potential PET-MAD (82 atoms): 250 s on 16 vCPUs (Intel Xeon).", "rev-vdW-DF2 search for a saddle and its ends in our DFT code, with the learned potential PET-MAD choosing the steps, 3 runs (82 atoms): 1,524 to 2,574 s each on 16 vCPUs (AMD EPYC).", "r²SCAN+rVV10 single point on a slab in our DFT code, with a search for lower electronic states, 3 runs (74 to 82 atoms): 152 to 831 s each on 16 vCPUs (AMD EPYC, Intel Xeon).", "optB88-vdW single point on a slab in our DFT code, with a search for lower electronic states, 3 runs (74 to 82 atoms): 42 to 862 s each on 16 vCPUs (AMD EPYC, Intel Xeon).", "RPBE single point on a slab in our DFT code, with a search for lower electronic states, 3 runs (74 to 82 atoms): 41 to 663 s each on 16 vCPUs (AMD EPYC, Intel Xeon).", "rev-vdW-DF2 relaxation of a held top in our DFT code, with the learned potential PET-MAD choosing the steps (82 atoms): 177 s on 16 vCPUs (AMD EPYC).", "rev-vdW-DF2 force constants of an adsorbate by finite differences in our DFT code, 4 runs (82 atoms): 490 to 2,153 s each on 16 vCPUs (AMD EPYC, Intel Xeon)."]}